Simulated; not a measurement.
{"material": "Al0.75Sc0.25N with Y on 16.7% of the cation sites, as a (0001) film at -2% biaxial strain", "series": ["Wurtzites with 8 Y on cation sites, in a cell of 48 formula units, as a film at -2% strain: the host changes", "Al0.75Sc0.25N with 8 X on cation sites, in a cell of 48 formula units, as a film at -2% strain: the element X changes", "Al0.75Sc0.25N with n Y on cation sites, in a cell of 48 formula units, as a film at -2% strain: the number n changes", "Al0.75Sc0.25N with 8 Y on cation sites, in a cell of 48 formula units, as a film: the strain changes"], "method": "Plane-wave PAW DFT in our DFT code, with static nuclei, in a neutral periodic cell of 48 formula units, Al28Sc12Y8N48. Structures were searched with the learned potential PET-MAD, which also proposed the steps, and relaxed on r²SCAN+rVV10's forces at the k-point (¼, ¼, ¼). Values in r²SCAN, PBEsol and LDA are each relaxed again in that functional, on its own lattice, and HSE06's are single points on the r²SCAN+rVV10 structures. Energies, gaps and charges are taken on four k-points that include Γ, after a search for lower electronic states, which also tries spin in the main method, and in the others if the gap is narrow. A gap is between the last filled and the first empty level there, a defect's included. The smooth cutoff is centred at 570 eV, or 510 eV in HSE06. The film is a bulk cell with no surfaces, whose plane is held at this strain from the same composition's stress-free wurtzite phase (positive is tensile). Its height is free. The cations are in one fixed quasi-random arrangement. Coordinations are Hoppe's effective ones, with their weighted bond lengths. The layered structure is the wurtzite's own cell, relaxed with each column's mean buckling held at zero, so it needn't be a minimum. Two cells' levels are lined up by the mean electrostatic potential at their N atoms. There is no vibrational, surface or interface energy.", "known_errors": ["The checks against measurements give mean differences, for r²SCAN+rVV10 unless another method is named. Our marks were set beforehand. A value's is in brackets, and changes between compositions or stresses have to be within 50% of their size, with 80% going the right way.", "The lattice constant a, against AlScN and GaScN films: 0.8% off on 13 values (mark 1%); the changes are 31% off; 9 of 9 go the right way. This met our marks.", "The ratio c/a, against AlScN, AlBN, GaScN and ZnMgO films: 0.9% off on 20 values (mark 1.5%); the changes are 33% off; 12 of 12 go the right way. This met our marks.", "The HSE06 gap, against AlScN, AlBN, AlYN and ZnMgO films: 12% off on 13 values (mark 10%); the changes are 39% off; 7 of 8 go the right way. This missed our marks.", "The dopant's share past which rock salt is lower than wurtzite, against where it first appears in films: 33% off on 4 values (mark 25%). This missed our marks. It's 49% against 35 to 40% in AlScN, 37% against 58% in ZnMgO, and 19% against 30% in AlCrN.", "Other dopants weren't checked, nor the effects of vacancies or strain.", "VASP's r²SCAN+rVV10 differs by 1% on 7 energies (of 339 meV per formula unit on average).", "In undoped crystals, on 33 energies (of 350 meV per formula unit on average), the differences from the RPA are 3% for r²SCAN+rVV10, 5% for r²SCAN, 9% for PBEsol, 6% for LDA and 4% for HSE06.", "A doped cell's stress-free phases are searched twice, the second time harder. So a lower form may remain.", "Another quasi-random arrangement of the dopants changed 36 energies between phases by 5% on average, and 27 meV per formula unit at most."], "energy_over_the_wurtzite_phase_meV_per_formula_unit": {"layered hexagonal (held flat)": {"r²SCAN+rVV10": 356.3, "r²SCAN": 367.4, "PBEsol": 303.8, "LDA": 298.8, "HSE06": 355.2, "methods_agree_on_the_sign": "yes"}}, "lowest_of_these": {"r²SCAN+rVV10": "wurtzite", "r²SCAN": "wurtzite", "PBEsol": "wurtzite", "LDA": "wurtzite", "HSE06": "wurtzite"}, "changes": {"from": "Al0.75Sc0.25N with Y on 16.7% of the cation sites, as a (0001) film at 0% biaxial strain", "the layered hexagonal (held flat) phase's energy over the wurtzite phase's, in meV per formula unit": {"r²SCAN+rVV10": 119.4, "r²SCAN": 121.0, "PBEsol": 111.9, "LDA": 110.9, "HSE06": 122.3, "methods_agree_on_the_sign": "yes"}, "the wurtzite phase's gap, in eV": {"r²SCAN+rVV10": 0.09, "r²SCAN": 0.08, "PBEsol": 0.1, "LDA": 0.13, "HSE06": 0.09, "methods_agree_on_the_sign": "yes"}, "the wurtzite phase's last filled and first empty levels, in eV": {"HSE06": [-0.01, 0.07]}}, "phases": {"wurtzite": {"search": "PET-MAD relaxed 17 starts, of which 17 kept this phase, and r²SCAN+rVV10 refined 1.", "r²SCAN+rVV10": {"a_A": 3.284, "c_A": 5.188, "c_over_a": 1.579, "mean_u": 0.3885, "least_and_most_buckling_of_a_column_A": [0.33, 0.74], "volume_per_cation_site_A3": 24.23, "by_element": {"Al": {"coordination": 3.9, "bond_A": 1.904, "bader_charge_e": 2.49}, "Y": {"coordination": 4.0, "bond_A": 2.201, "bader_charge_e": 1.95}, "Sc": {"coordination": 4.0, "bond_A": 2.081, "bader_charge_e": 1.87}, "N": {"coordination": 3.6, "bond_A": 1.958, "bader_charge_e": -2.25}}, "mean_stress_in_the_plane_GPa": -5.1}, "r²SCAN": {"a_A": 3.287, "c_A": 5.204}, "PBEsol": {"a_A": 3.291, "c_A": 5.167}, "LDA": {"a_A": 3.268, "c_A": 5.113}, "gap_eV": {"r²SCAN+rVV10": 3.43, "r²SCAN": 3.46, "PBEsol": 2.98, "LDA": 2.97, "HSE06": 4.26}}, "layered hexagonal (held flat)": {"r²SCAN+rVV10": {"a_A": 3.284, "c_A": 4.714, "c_over_a": 1.435, "mean_u": 0.5, "least_and_most_buckling_of_a_column_A": [0.0, 0.0], "volume_per_cation_site_A3": 22.02, "by_element": {"Al": {"coordination": 3.3, "bond_A": 1.84, "bader_charge_e": 2.5}, "Y": {"coordination": 4.3, "bond_A": 2.186, "bader_charge_e": 1.93}, "Sc": {"coordination": 4.1, "bond_A": 2.047, "bader_charge_e": 1.85}, "N": {"coordination": 3.2, "bond_A": 1.906, "bader_charge_e": -2.24}}, "mean_stress_in_the_plane_GPa": -28.1}, "r²SCAN": {"a_A": 3.287, "c_A": 4.791}, "PBEsol": {"a_A": 3.291, "c_A": 4.638}, "LDA": {"a_A": 3.268, "c_A": 4.571}, "gap_eV": {"r²SCAN+rVV10": 1.71, "r²SCAN": 1.86, "PBEsol": 1.21, "LDA": 1.13, "HSE06": 2.37}, "last_filled_and_first_empty_levels'_shifts_from_the_wurtzite_phase_eV": {"HSE06": [1.07, -0.81]}}}, "r²SCAN+rVV10_structure_of_the_wurtzite_phase": {"cell_A": [[9.853, 0.0, 0.0], [0.0, 11.378, 0.0], [0.0, 0.0, 10.375]], "fractional_positions": {"Al": "0.0023 0.0023 0.0030; 0.1620 0.2459 0.0150; 0.9951 0.1585 0.2469; 0.1673 0.4117 0.2414; 0.9943 0.0023 0.4988; 0.9969 0.1528 0.7534; 0.0020 0.4895 0.0106; 0.1608 0.9256 0.2557; 0.0076 0.5095 0.5034; 0.1601 0.7576 0.5104; 0.9981 0.6747 0.7568; 0.1591 0.9210 0.7473; 0.3417 0.1665 0.2562; 0.5018 0.4070 0.2619; 0.5133 0.2501 0.4942; 0.3348 0.4962 0.0179; 0.4951 0.7540 0.0081; 0.5033 0.9241 0.2514; 0.4935 0.7530 0.4973; 0.4914 0.9176 0.7569; 0.8449 0.2423 0.0014; 0.6683 0.1681 0.2450; 0.8339 0.2428 0.4977; 0.6734 0.1582 0.7576; 0.8348 0.7581 0.0104; 0.8327 0.9314 0.2462; 0.6628 0.4959 0.5003; 0.8451 0.9198 0.7645", "Y": "0.1636 0.2494 0.4827; 0.1704 0.4187 0.7668; 0.0075 0.6693 0.2395; 0.6672 0.0150 0.5110; 0.8437 0.4024 0.7274; 0.6711 0.4918 0.9986; 0.8299 0.7534 0.4957; 0.6639 0.6797 0.7582", "Sc": "0.1651 0.7537 0.9825; 0.3219 0.9967 0.0101; 0.4954 0.2488 0.0004; 0.3339 0.9894 0.4858; 0.3301 0.1585 0.7460; 0.4974 0.4071 0.7322; 0.3329 0.6797 0.2455; 0.3339 0.5101 0.4780; 0.3343 0.6724 0.7413; 0.6680 0.9967 0.9848; 0.8360 0.4003 0.2634; 0.6574 0.6703 0.2404", "N": "0.0031 0.0023 0.1870; 0.1674 0.2418 0.2070; 0.9789 0.1564 0.4282; 0.1538 0.4325 0.4252; 0.9984 0.9980 0.6878; 0.1483 0.2376 0.6965; 0.0030 0.1623 0.9437; 0.1709 0.4133 0.9824; 0.0034 0.4823 0.1896; 0.1774 0.7784 0.1770; 0.0177 0.6649 0.4502; 0.1456 0.9143 0.4402; 0.0087 0.5258 0.6846; 0.1543 0.7604 0.7024; 0.9842 0.6546 0.9528; 0.1519 0.9269 0.9286; 0.3316 0.0042 0.2176; 0.5004 0.2488 0.2004; 0.3609 0.1653 0.4392; 0.5095 0.4083 0.4466; 0.3286 0.9871 0.6930; 0.5188 0.2284 0.6798; 0.3176 0.1684 0.9490; 0.4757 0.4161 0.9335; 0.3396 0.4904 0.2065; 0.4955 0.7710 0.1864; 0.3240 0.6916 0.4505; 0.5074 0.9038 0.4301; 0.3384 0.5050 0.6737; 0.4921 0.7720 0.6772; 0.3459 0.6558 0.9537; 0.4861 0.9053 0.9378; 0.6627 0.0071 0.1958; 0.8359 0.2317 0.1830; 0.6738 0.1924 0.4235; 0.8410 0.4161 0.4728; 0.6675 0.9912 0.7358; 0.8328 0.2103 0.6772; 0.6801 0.1774 0.9372; 0.8614 0.3989 0.9451; 0.6604 0.4865 0.2097; 0.8257 0.7719 0.1955; 0.6390 0.6534 0.4463; 0.8431 0.9322 0.4268; 0.6619 0.4997 0.6862; 0.8515 0.7662 0.7079; 0.6665 0.6858 0.9761; 0.8520 0.9138 0.9477"}}, "run_times": ["one phase's search with PET-MAD, and its r²SCAN+rVV10 relaxations in our DFT code, 2 runs (96 atoms): 200 to 244 s each on 8 vCPUs (AMD EPYC).", "one phase's r²SCAN+rVV10 relaxations in our DFT code as a clamped film, with starts and steps from PET-MAD (96 atoms): 141 s on 8 vCPUs (Intel Xeon).", "one route's r²SCAN+rVV10 relaxations and elastic bands in our DFT code, with starts and steps from PET-MAD (96 atoms): 2,002 s on 8 vCPUs (Intel Xeon).", "r²SCAN+rVV10 single points in our DFT code, with a search for lower electronic states and Bader charges (96 atoms): 484 s on 8 vCPUs (AMD EPYC).", "the phases, bands and saddle relaxed again in r²SCAN, in our DFT code, with steps from PET-MAD (96 atoms): 826 s on 8 vCPUs (AMD EPYC).", "r²SCAN single points in our DFT code, with a search for lower electronic states (96 atoms): 208 s on 8 vCPUs (AMD EPYC).", "the phases, bands and saddle relaxed again in PBEsol, in our DFT code, with steps from PET-MAD (96 atoms): 2,313 s on 8 vCPUs (Intel Xeon).", "PBEsol single points in our DFT code, with a search for lower electronic states (96 atoms): 77 s on 8 vCPUs (AMD EPYC).", "the phases, bands and saddle relaxed again in LDA, in our DFT code, with steps from PET-MAD (96 atoms): 878 s on 8 vCPUs (Intel Xeon).", "LDA single points in our DFT code, with a search for lower electronic states (96 atoms): 97 s on 8 vCPUs (Intel Xeon).", "HSE06 single points in our DFT code, with a search for lower electronic states (96 atoms): 454 s on 16 vCPUs (AMD EPYC)."]}